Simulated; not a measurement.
{"formula": "Zr2CO", "space_group": "C2/c", "property": "surface energy and work function", "of": {"face": "(1 1 0)", "termination": "ZrO, with O at 0.60 Å beneath it as cut"}, "method": {"name": "r²SCAN on a slab", "program": "dft", "known_error": "In our r²SCAN tests, work functions were 0.2 eV too low on average and up to 0.7 (37 faces of 16 crystals), and five elements' mean surface energies within 21% of measurement; compounds' are untested."}, "notes": ["The surface stress is rough: in our test on one face of a metal, it went from 0.8 to 1.9 N/m with the mesh and the thickness.", "The cut breaks 24.7 Zr–O (2.32 to 2.43 Å) and 4.9 Zr–C (2.32 Å) bonds per nm², for the two new faces together.", "The slab is bare and stoichiometric. A learned potential (PET-OMat) chose its cut and starting positions, from which r²SCAN relaxed it. A reconstruction may have been missed, and no other thickness was tried."], "values": {"surface_energy_J_per_m2": 1.64, "work_function_eV": 3.25, "tensile_surface_stress_averaged_over_directions_N_per_m": 0.8, "outer_atoms_move_out_from_slab_middle_A": {"Zr": -0.16, "O": -0.28}}, "structure": {"cell": {"a": 6.583, "b": 13.122, "c": 5.7, "beta": 124.82}, "sites": [["Zr", "8f", 0.2289, 0.0623, 0.2317], ["Zr", "8f", 0.2393, 0.1876, 0.7297], ["C", "4e", 0, 0.1885, 0.25], ["C", "4e", 0, 0.9364, 0.25], ["O", "4e", 0, 0.4363, 0.25], ["O", "4e", 0, 0.6886, 0.25]], "relaxed_in": "r²SCAN", "starting_structure": "a calculated one from the Alexandria database", "slab": {"atoms": 48, "thickness_A": 15.0, "surface_cell": {"a": 5.7, "b": 7.34, "gamma": 75.2}}}, "ground_state": {"method": "r²SCAN", "program": "dft", "energy_above_hull_meV_per_atom": 45, "magnetic_order": "none"}, "notes_on_the_results": {"notes": ["The remaining notes are on the crystal's structure and ground state.", "Another structure of this formula, one built by analogy with a form of Zr₆C₃O₂N, in space group R-3m, lies 18 meV per atom below the crystal."]}, "run_times": {"this_property": ["The learned potential PET-OMat, first guess at the structure, which DFT may not use (16 atoms): 9 s on 4 vCPUs (AMD EPYC).", "The learned potential PET-OMat, screening and relaxations of candidate slabs, 3 runs (at most 112 atoms): from 42 s (1 face) to 2.4 min (15 faces) on 16 vCPUs, summing to 3.8 min.", "r²SCAN relaxation in a fixed cell, 3 runs (cell with vacuum): from 33 s (32 atoms, 49 k-points, 5 steps) to 81 s (80 atoms, 16 k-points, 6 steps) on 16 vCPUs (AMD EPYC), summing to 3.2 min.", "r²SCAN single point, 4 runs: from 22 s (16 atoms, 10×10×10 k-mesh) to 92 s (80 atoms, 36 k-points, cell with vacuum) on 16 vCPUs (AMD EPYC), summing to 3.7 min.", "r²SCAN single point, 2 runs (16 atoms): 84 s (1,040 k-points) and 3.0 min (1,008 k-points) on 4 vCPUs.", "Together these used 3.1 vCPU-hours.", "These runs were for 3 cuts of its faces together."]}}